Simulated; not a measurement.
{"formula": "Pt6Ga8Si", "space_group": "R-3", "property": "relaxed structure and formation energy", "method": {"name": "r²SCAN", "program": "our DFT code", "known_error": "On alloys and other crystals with few anions or none in our tests, it missed measured formation enthalpies by 0.05 eV per atom and volumes by 1.5% on average. Its competing phases and elements may have used any of our builds. Put on one zero, their energies agreed within 0.13 meV per atom in nine of ten, but about one magnetic run in fifty ended in another state."}, "notes": ["A learned potential took the relaxation's first steps, and DFT finished it. No distortion of lower symmetry was looked for, except any that an order of spins or orbitals brings, so the crystal may be unstable against one.", "The values with spin–orbit coupling rest on a further run, with no atom moved. All the others leave it out. In our tests on six compounds, our DFT code and VASP differed by 0.01 eV per atom on average in the coupling's effect on the formation energy.", "The hull is built from a list of measured and predicted phases of these elements, in the same method. Most of those were relaxed by a learned potential and then loosely by DFT, which in a few left the potential's cell as it was.", "In our tests the cohesive energies of 22 transition metals missed by 0.4 eV per atom on average, and a compound carries its elements' errors in proportion.", "The states at the Fermi level are averaged over about 0.1 eV.", "A label such as Ga1 counts that element's sites, in the structure's order.", "The formation energy is relative to fcc Pt, α-Ga and diamond Si.", "Our list of phases has no other structure of this formula, so none was compared."], "structure": {"cell": {"a": 7.292, "c": 15.891}, "sites": [["Pt", "18f", 0.0009, 0.3233, 0.0551], ["Ga", "6c", 0, 0, 0.3338], ["Ga", "18f", 0.0027, 0.3425, 0.8803], ["Si", "3a", 0, 0, 0]], "relaxed_in": "r²SCAN", "before_relaxation": {"source": "a calculated one from the Alexandria database", "space_group": "R-3", "cell": {"a": 7.39, "c": 16.027}, "sites": [["Pt", "18f", 0.0009, 0.3227, 0.0548], ["Ga", "6c", 0, 0, 0.3344], ["Ga", "18f", 0.0033, 0.3434, 0.8806], ["Si", "3a", 0, 0, 0]]}}, "values": {"formation_energy_eV_per_atom": -0.613, "energy_above_hull_meV_per_atom": 61, "cohesive_energy_eV_per_atom": 4.71, "band_gap_eV": 0.0, "states_at_fermi_level_per_eV_per_atom": 0.2, "unenhanced_sommerfeld_coefficient_mJ_per_K2_per_mol_of_atoms": 0.46, "density_g_per_cm3": 11.96, "volume_Å3_per_atom": 16.26, "magnetic_order": "none", "formation_energy_with_spin_orbit_eV_per_atom": -0.589, "band_gap_with_spin_orbit_eV": 0.0, "states_at_fermi_level_with_spin_orbit_per_eV_per_atom": 0.19, "dimensions_of_bonding": 3, "is_polar": false, "nearest_neighbours_Å": {"Pt–Si": 2.51, "Pt–Ga": 2.52}, "neighbours": {"Pt": "1 Si at 2.51 Å, 7 Ga at 2.52 to 2.78 Å and 2 Pt at 2.93 Å", "Ga1": "6 Pt (3 at 2.61 and 3 at 2.63 Å) and 6 Ga (3 at 3.06 and 3 at 3.07 Å)", "Ga2": "5 Pt at 2.52 to 2.78 Å, 5 Ga at 2.84 to 3.07 Å and 1 Si at 3.13 Å", "Si": "6 Pt at 2.51 Å and 6 Ga at 3.13 Å"}, "lowest_mixture_of_other_formulas": [{"formula": "PtGa2", "space_group": "Fm-3m", "share_of_atoms": 0.6, "formation_energy_eV_per_atom": -0.63, "structure_is_from": "the Materials Project"}, {"formula": "Pt2GaSi", "space_group": "P2_1/m", "share_of_atoms": 0.267, "formation_energy_eV_per_atom": -0.754, "structure_is_by_analogy": true}, {"formula": "PtGa", "space_group": "P6_3/mmc", "share_of_atoms": 0.133, "formation_energy_eV_per_atom": -0.708, "structure_is_from": "Alexandria"}], "energy_above_that_mixture_meV_per_atom": 61}, "notes_on_the_results": {"notes": ["The relaxed crystal is itself among the listed phases, one from Alexandria.", "No lower state came from starting with parallel spins."]}, "run_times": {"relaxation_and_ground_state": ["The learned potential PET-MAD, first guess at the structure, which DFT may not use (15 atoms): 19 s on 4 vCPUs (AMD EPYC).", "Our DFT code, r²SCAN single point, 2 runs (15 atoms): 10 s (162 k-points, light settings) and 12 s (50 k-points, spin-polarised) on 4 vCPUs (Intel Xeon).", "Our DFT code, r²SCAN single point, 3 runs (15 atoms): from 14 s (162 k-points, spin-polarised, light settings) to 22 s (448 k-points) on 16 vCPUs (Intel Xeon), summing to 53 s.", "Our DFT code, r²SCAN relaxation, 2 runs (15 atoms, 5 steps): 14 s (162 k-points) and 32 s (448 k-points) on 16 vCPUs (Intel Xeon).", "Our DFT code, r²SCAN single point with band energies (15 atoms, 6×6×6 k-mesh, bands at 172 k-points): 39 s on 16 vCPUs (Intel Xeon).", "Our DFT code, r²SCAN single point with density of states (15 atoms, 80 k-points, 640-point k-mesh for the density of states): 15 s on 16 vCPUs (Intel Xeon).", "Our DFT code, r²SCAN+SOC single point with density of states (15 atoms, 80 k-points, 640-point k-mesh for the density of states): 63 s on 16 vCPUs (Intel Xeon).", "Together these used 60 vCPU-minutes."]}}